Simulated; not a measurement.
{"formula": "PrNdO2(CN2)", "space_group": "P3m1", "property": "relaxed structure and formation energy", "method": {"name": "r²SCAN", "program": "our DFT code", "known_error": "On compounds of trivalent lanthanides with 4f in the core in our tests, it missed measured volumes by 1.5% and five formation enthalpies by 0.1 eV per atom on average. Its competing phases and elements may have used any of our builds. Put on one zero, their energies agreed within 0.13 meV per atom in nine of ten, but about one magnetic run in fifty ended in another state."}, "notes": ["A learned potential took the relaxation's first steps, and DFT finished it. No distortion of lower symmetry was looked for, except any that an order of spins or orbitals brings, so the crystal may be unstable against one.", "The hull is built from a list of measured and predicted phases of these elements, in the same method. Most of those were relaxed by a learned potential and then loosely by DFT, which in a few left the potential's cell as it was.", "A label such as O1 counts that element's sites, in the structure's order.", "Our list of phases has no other structure of this formula, so none was compared.", "Pr and Nd are calculated as trivalent, with their 4f electrons held in the core, so those moments and levels are left out. Their PAW files are pslibrary's, regenerated with an added f projector that was set by agreement with VASP.", "Holding 4f in the core leaves false steps in formation energy from one lanthanide to the next. In our tests against measurement, and relative to La₂O₃, the sesquioxides in plain r²SCAN are bound too weakly by 0.4 eV for each Pr, 0.25 for Nd and 0.1 for Sm, and too strongly by up to 0.1 for Tb to Er and 0.2 for Tm. Gd's and Lu's, with 4f in the valence, are 0.15 and 0.2 too weak on that scale. The steps are smaller in alloys. The energy above the hull mostly cancels these steps. A frozen 4f shell overstates the lanthanides' contraction. In our r²SCAN tests against measured cells, insulators' volumes were typically 2% too large with Pr or Nd and 1 to 2% too small with Dy to Tm, against 0.5% too large with Y, La or Lu. Pr's filled 4f level can really lie above the anions' bands, and narrow the gap greatly. Pr₂O₃'s measured optical gap is 3.9 eV (quoted by Boust et al., arXiv:2110.00400), while in our test HSE06 gave 5.3 with Pr's 4f shell frozen.", "The gap in r²SCAN is usually too narrow, unless a real 4f level lies inside it."], "structure": {"cell": {"a": 3.926, "c": 8.365}, "sites": [["Pr", "1a", 0, 0, 0], ["Nd", "1b", "1/3", "2/3", 0.3623], ["C", "1c", "2/3", "1/3", 0.68], ["O", "1a", 0, 0, 0.2867], ["O", "1b", "1/3", "2/3", 0.0796], ["N", "1c", "2/3", "1/3", 0.5332], ["N", "1c", "2/3", "1/3", 0.8269]], "relaxed_in": "r²SCAN", "before_relaxation": {"source": "a calculated one from the Open Quantum Materials Database", "space_group": "P3m1", "cell": {"a": 3.916, "c": 8.31}, "sites": [["Pr", "1a", 0, 0, 0], ["Nd", "1b", "1/3", "2/3", 0.3627], ["C", "1c", "2/3", "1/3", 0.6815], ["O", "1a", 0, 0, 0.2859], ["O", "1b", "1/3", "2/3", 0.0787], ["N", "1c", "2/3", "1/3", 0.5325], ["N", "1c", "2/3", "1/3", 0.8303]]}}, "values": {"formation_energy_eV_per_atom": -2.251, "energy_above_hull_meV_per_atom": 1, "band_gap_eV": 4.1, "gap_is_direct": true, "least_direct_gap_eV": 4.1, "density_g_per_cm3": 5.31, "volume_Å3_per_atom": 15.95, "magnetic_order_without_4f_moments": "none", "dimensions_of_bonding": 3, "is_polar": true, "nearest_neighbours_Å": {"C–N": 1.23, "Nd–O": 2.35, "Pr–O": 2.36}, "neighbours": {"Pr": "4 O (3 at 2.36 and 1 at 2.40 Å) and 3 N at 2.69 Å", "Nd": "4 O (3 at 2.35 and 1 at 2.36 Å) and 3 N at 2.68 Å", "C": "2 N at 1.23 Å (180° apart)", "O1": "3 Nd at 2.35 Å and 1 Pr at 2.40 Å", "O2": "3 Pr at 2.36 Å and 1 Nd at 2.36 Å", "N1": "1 C at 1.23 Å and 3 Nd at 2.68 Å", "N2": "1 C at 1.23 Å and 3 Pr at 2.69 Å"}, "shortest_distances_of_other_pairs_Å": {"Pr–Nd": 3.78, "Pr–Pr": 3.93, "Nd–Nd": 3.93}, "lowest_mixture_of_other_formulas": [{"formula": "Nd2O2(CN2)", "space_group": "P-3m1", "share_of_atoms": 0.5, "formation_energy_eV_per_atom": -2.272, "structure_is_from": "the Materials Project"}, {"formula": "Pr2O2(CN2)", "space_group": "P-3m1", "share_of_atoms": 0.5, "formation_energy_eV_per_atom": -2.233, "structure_is_from": "the Materials Project"}], "energy_above_that_mixture_meV_per_atom": 1}, "notes_on_the_results": {"notes": ["Through its 4 O and 3 N, Pr shares edges with 6 Pr and 3 Nd. Through its 4 O and 3 N, Nd shares edges with 3 Pr and 6 Nd. That count leaves out C.", "The formation energy is relative to double hcp Pr, double hcp Nd, graphite, O₂ molecules and N₂ molecules.", "No moments survive from a start with parallel spins.", "The band gap is direct, at Γ."]}, "run_times": {"relaxation_and_ground_state": ["The learned potential PET-OMat, first guess at the structure, which DFT may not use (7 atoms): 6 s on 4 vCPUs (AMD EPYC).", "Our DFT code, r²SCAN single point, 2 runs (7 atoms): 14 s (108 k-points, spin-polarised) and 15 s (450 k-points) on 4 vCPUs (Intel Xeon).", "Our DFT code, r²SCAN relaxation (7 atoms, 108 k-points, 7 steps): 18 s on 4 vCPUs (Intel Xeon).", "Our DFT code, r²SCAN single point with band energies, 2 runs (7 atoms, 108 k-points): 10 s (bands at 3 k-points) and 11 s (bands at 77 k-points) on 4 vCPUs (Intel Xeon).", "Together these used 4.9 vCPU-minutes."]}}